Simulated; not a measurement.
{"formula": "NbIrCuGa", "space_group": "F-43m", "property": "Mössbauer parameters", "of": {"nucleus": "193Ir"}, "method": {"name": "r²SCAN", "program": "dft", "known_error": "In our tests its isomer shifts missed 7 measured ones by 0.12 mm/s on average, of a range of 2.5, but none was in an alloy."}, "notes": ["The parameters are for atoms at rest. They are calculated with harder PAW data than usual. Velocities are for the γ ray of 73 keV.", "The isomer shift is against Ir metal, from the density at the nucleus by a straight line that is fitted to the measured shifts of 7 sites. So few sites make the known error itself unsure, and five of them are complex ions, which we calculated in salts of our own choice.", "The values leave out spin–orbit coupling.", "The remaining notes are on the crystal's structure and ground state.", "In an intermetallic compound, boride, carbide or silicide of a transition metal, the gap in r²SCAN can be too wide as well as too narrow."], "values": {"sites": {"Ir": {"isomer_shift_mm_per_s": 0.96, "quadrupole_splitting_mm_per_s": 0}}}, "structure": {"cell": {"a": 6.161}, "sites": [["Nb", "4a", 0, 0, 0], ["Ir", "4c", 0.25, 0.25, 0.25], ["Cu", "4d", 0.75, 0.75, 0.75], ["Ga", "4b", 0.5, 0.5, 0.5]], "relaxed_in": "r²SCAN", "starting_structure": "a calculated one from the Open Quantum Materials Database"}, "ground_state": {"method": "r²SCAN", "program": "dft", "energy_above_hull_meV_per_atom": 85, "magnetic_order": "none"}, "notes_on_the_results": {"notes": ["By Löwdin's projections, Ir's d orbitals hold 7.98 electrons. These counts move charge from anions to cations, so they compare only between sites with like neighbours, and to about 0.03 electron."]}, "run_times": {"this_property": ["r²SCAN single point with electric field gradients (4 atoms, 9×9×9 k-mesh, 800 eV cutoff): 17 s on 4 vCPUs (Intel Xeon).", "r²SCAN single point (4 atoms, 9×9×9 k-mesh): 6 s on 4 vCPUs (Intel Xeon).", "Together these used 92 vCPU-seconds."]}}